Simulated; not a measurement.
{"formula": "Co(SO4)2", "space_group": "C2/m", "property": "effective masses", "method": {"name": "r²SCAN+U+rVV10 without spin–orbit coupling or phonons, as the bare bands' conductivity masses, averaged over each edge's carriers at 300 K", "program": "The DFT code and BoltzTraP2 26.3.1"}, "notes": ["A carrier's mass is the harmonic mean over directions.", "The distance to the next band is the least at one k-point, among the states within 0.1 eV of the edge.", "The moments are held in their order, which a real crystal may have lost at 300 K. Another order, even of nearly the same energy, can halve or double a heavy mass.", "These masses can depend strongly on the U, and with the same U two codes differed by a quarter in one of our tests. Real carriers in such a crystal may hop as small polarons, which are left out.", "The remaining notes are on the crystal's structure and ground state.", "In our tests on oxides, the gap in r²SCAN with a U missed measured ones by 0.5 eV on average, and was about as often too wide as too narrow.", "r²SCAN+U+rVV10 can choose the wrong magnetic order, or give one to a crystal that really has none."], "caution": "Some of these results are doubtful; see the notes after them.", "values": {"electron_mass_mₑ": 17, "electron_masses_by_direction_mₑ": {"at 11° from [101]": 8.2, "along b": 31, "at 28° from [10−1]": 41}, "electron_density_of_states_mass_mₑ": 11, "effective_density_of_conduction_states_at_300_K_per_cm3": 9.2e+20, "distance_to_the_next_conduction_band_of_its_spin_eV": 0.32, "hole_mass_mₑ": 12, "hole_masses_by_direction_mₑ": {"at 13° from c": 6.2, "at 13° from the normal to the bc plane": 21, "along b": 28}, "hole_density_of_states_mass_mₑ": 10, "effective_density_of_valence_states_at_300_K_per_cm3": 8.5e+20, "distance_to_the_next_valence_band_of_its_spin_eV": 0.05}, "structure": {"cell": {"a": 9.057, "b": 6.749, "c": 4.431, "beta": 99.01}, "sites": [["Co", "2a", 0, 0, 0], ["S", "4i", 0.195, 0, 0.6532], ["O", "4i", 0.1683, 0, 0.3095], ["O", "4i", 0.3521, 0, 0.7473], ["O", "8j", 0.1101, 0.1693, 0.7747]], "relaxed_in": "r²SCAN+U+rVV10 (U = 2.3 eV on Co)", "starting_structure": "a calculated one from the Alexandria database"}, "ground_state": {"method": "r²SCAN+U+rVV10", "program": "dft", "energy_above_hull_meV_per_atom": 150, "magnetic_order": "antiferromagnetic"}, "notes_on_the_results": {"notes": ["The gap of these bands, 1.28 eV, is well under HSE06's, 2.33, but HSE06 can overstate the gaps of such compounds, so either may be the nearer.", "The magnetic cell is twice as large as the crystal's primitive cell. That folds the bands, so the next band can be the same one, brought from another wavevector.", "The remaining notes are on the crystal's structure and ground state.", "The crystal's relaxation moved far from the starting structure."], "on_the_method": {"known_error": "We have no test on magnets or on bands as narrow as its electrons' and holes', whose masses depend strongly on the functional and the U, and whose real carriers often hop as small polarons."}}, "run_times": {"this_property": ["r²SCAN+U+rVV10 single point with band energies, 5 runs (22 atoms, 162 k-points, spin-polarised): from 20 s (bands at 55 k-points) to 61 s (bands at 320 k-points) on 16 vCPUs (AMD EPYC), summing to 3.7 min.", "BoltzTraP2, band interpolation and Boltzmann transport (22 atoms, 16 bands, 396 irreducible k-points): 10 s on 4 vCPUs (Intel Xeon).", "Together these used 60 vCPU-minutes."]}}